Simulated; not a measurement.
{"formula": "AgAl0.5Sc0.5O2", "space_group": "R-3m", "property": "random alloy", "of": {"alloy": "AgAl1-xScxO2", "x": 0.5}, "method": {"name": "r²SCAN on a special quasirandom cell of 120 atoms, at 0 K and without the entropy of mixing; the gap is HSE06's without spin–orbit coupling, self-consistent on one k-point, plus what a dense mesh adds in the end members, and with degenerate band edges averaged", "program": "The DFT code, and icet 4.0 for the arrangement", "known_error": "In our tests on 80 compounds of Cu or Ag, HSE06 missed the measured gap by 0.35 eV on average, and was usually too narrow."}, "notes": ["The distances are means over each shared site's 6 nearest atoms.", "Our list of phases has no other structure of this formula, so none was compared.", "Coordinates of k are in the reciprocal axes of the conventional cell."], "caution": "Some of these results are doubtful; see the notes after them.", "structure": {"cell": {"a": 3.041, "c": 18.479}, "sites": [["Ag", "3a", 0, 0, 0], [{"Al": 0.5, "Sc": 0.5}, "3b", 0, 0, 0.5], ["O", "6c", 0, 0, 0.113]], "relaxed_in": "r²SCAN", "starting_structure": "one between the relaxed AgAlO2 and AgScO2, both begun in the structure of AgAlO2, which is a calculated one from the Materials Cloud three-dimensional crystals database, as copied in the data set Massive Atomic Diversity"}, "values": {"band_gap_eV": 3.09, "band_gap_with_spin_orbit_eV": 3.08, "gap_type": null, "bowing_at_this_x_eV": null, "end_members_gaps_in_this_structure_eV": {"AgAlO2": 2.8, "AgScO2": 3.51}, "mixing_energy_meV_per_atom": 35.4, "interaction_parameter_eV_per_shared_site": 0.566, "formation_energy_eV_per_atom": -2.305, "density_g_per_cm3": 5.92, "volume_Å3_per_atom": 12.33, "volume_above_vegards_law_percent": -0.2, "mean_nearest_neighbour_distances_Å": {"Al–O": 1.94, "Sc–O": 2.1}}, "ground_state": {"method": "r²SCAN", "program": "dft", "energy_above_hull_meV_per_atom": 35}, "notes_on_the_results": {"notes": ["The valence top has only 10% of its weight near k = (0.09, 0.45, 1), unlike an end member's, so the gap counts as neither direct nor indirect. It may be narrower in a larger cell.", "The bowing has no value, since a band edge is unlike the end members'. Taken as they stand, the gaps would give 0.76 eV.", "That figure is of the gap from near k = (0.09, 0.45, 1) to Γ, which is 2.80 eV in AgAlO2 and 3.75 in AgScO2.", "The structure is the supercell's average, in AgAlO2's symmetry, and the atoms lie up to 0.26 Å from its sites. A learned potential took the relaxation's first steps, and DFT finished it.", "The formation energy is relative to fcc Ag, hcp Sc (ferromagnetic in r²SCAN, unlike the real metal; the moments lower it by about 40 meV per atom), fcc Al and O₂ molecules."]}, "run_times": {"this_property": ["r²SCAN single point, 7 runs (4 atoms): from 4 s to 7 s (both of those: 196 k-points, spin-polarised) on 4 vCPUs (AMD EPYC), summing to 39 s.", "r²SCAN relaxation, 4 runs (4 atoms): from 4 s (108 k-points, 2 steps) to 6 s (100 k-points, 6 steps) on 4 vCPUs (AMD EPYC), summing to 21 s.", "r²SCAN relaxation (120 atoms, 2×2×2 k-mesh, 4 steps): 2.0 min on 16 vCPUs (AMD EPYC).", "r²SCAN single point with band energies, 6 runs (4 atoms): from 4 s (256 k-points, bands at 155 k-points) to 6 s (196 k-points, bands at 151 k-points) on 4 vCPUs (AMD EPYC), summing to 27 s.", "r²SCAN single point with band energies (120 atoms, 1 k-point, bands at 13 k-points): 95 s on 16 vCPUs (AMD EPYC).", "The learned potential PET-MAD, first guess at the structure, which DFT may not use (4 atoms): 11 s on 4 vCPUs (AMD EPYC).", "The learned potential PET-MAD, relaxations of the shaken end members, with the choice of their supercell (120 atoms): 65 s on 4 vCPUs (AMD EPYC).", "HSE06 single point with band energies, 4 runs (4 atoms, bands at 5 k-points): from 8 s (256 k-points) to 11 s (30 k-points) on 16 vCPUs (AMD EPYC), summing to 37 s.", "icet and the learned potential PET-MAD, search for a special quasirandom structure, and its relaxation to start DFT from (120 atoms): 72 s on 4 vCPUs (AMD EPYC).", "r²SCAN+SOC single point with band energies, 2 runs (4 atoms, 30 k-points, bands at 5 k-points): 6 to 7 s each on 4 vCPUs (AMD EPYC).", "HSE06 single point with unfolded bands (120 atoms, 1 k-point, bands at 4 k-points): 54 min on 16 vCPUs (AMD EPYC).", "Together these used 16 vCPU-hours.", "Its runs, timed or not, include those on its pure end members."]}}